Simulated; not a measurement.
{"formula": "TlTaOI4", "space_group": "C2", "property": "effective masses", "method": {"name": "r²SCAN+rVV10 without spin–orbit coupling or phonons, as the bare bands' conductivity masses, averaged over each edge's carriers at 300 K", "program": "The DFT code and BoltzTraP2 26.3.1", "known_error": "Without spin–orbit coupling, masses in compounds of Tl, Pb, Bi, Po or At can be far off, and in our tests on two lead chalcogenides were about four times the measured ones or more."}, "notes": ["The layers lie in the bc plane.", "A carrier's mass is the harmonic mean over directions.", "The distance to the next band is the least at one k-point, among the states within 0.1 eV of the edge.", "Spin–orbit coupling on its heavy atoms can change the masses markedly.", "Values are capped at 50 mₑ. A heavier mass is only rough, and the interpolation's noise can make it far too light.", "Coordinates of k are in the reciprocal axes of the conventional cell.", "The remaining notes are on the crystal's structure and ground state.", "With spin–orbit coupling a gap in r²SCAN+rVV10 is usually too narrow, so it needn't be nearer the real one than the gap without."], "caution": "The crystal's structure or ground state is in some doubt; see the notes after the results.", "structure": {"cell": {"a": 14.495, "b": 3.924, "c": 8.207, "beta": 106.79}, "sites": [["Tl", "2a", 0, 0, 0], ["Ta", "2b", 0, 0.5295, 0.5], ["O", "2b", 0, 0.0026, 0.5], ["I", "4c", 0.1405, 0.497, 0.3327], ["I", "4c", 0.1439, 0.4977, 0.8088]], "relaxed_in": "r²SCAN+rVV10", "starting_structure": "a calculated one, made by putting other elements into a structure from the Materials Project or the Crystallography Open Database and relaxing it with the learned potential PET-OMat"}, "values": {"electron_mass_mₑ": 0.65, "electron_masses_by_direction_mₑ": {"along c": 0.27, "along b": 1.2, "normal to the bc plane": "over 50"}, "electron_mass_within_layers_mₑ": 0.43, "electron_density_of_states_mass_mₑ": 2.2, "effective_density_of_conduction_states_at_300_K_per_cm3": 8e+19, "conduction_bottom_at": "near k = (0, 0.52, 0)", "distance_to_the_next_conduction_band_eV": 2.23, "hole_mass_mₑ": 0.74, "hole_masses_by_direction_mₑ": {"along b": 0.51, "at 7° from the normal to the ab plane": 0.73, "at 7° from a": 1.4}, "hole_mass_within_layers_mₑ": 0.6, "hole_density_of_states_mass_mₑ": 1.8, "effective_density_of_valence_states_at_300_K_per_cm3": 6.1e+19, "valence_top_at": "zone-boundary point k = (0, 0, 0.5)", "distance_to_the_next_valence_band_eV": 0.05}, "ground_state": {"method": "r²SCAN+rVV10", "program": "dft", "energy_above_hull_meV_per_atom": 0, "magnetic_order": "none"}, "notes_on_the_results": {"notes": ["Electrons, whose edge lies at a point near k = (0, 0.52, 0): 0.27 mₑ along c, 1.20 along b and 65 normal to the bc plane, with a harmonic mean of 0.65. Within the layers the mass runs from 0.27 mₑ along c to 1.20 along b, with a harmonic mean of 0.43. Their density-of-states mass, with all bands and valleys, is 2.17 mₑ. At the edge's own wavevector, the next band lies 2.45 eV higher. Among the states within 0.1 eV of the edge, that vertical distance falls to about 2.23 eV.", "The remaining notes are on the crystal's structure and ground state.", "At its size, the gap in r²SCAN+rVV10 is typically 20 to 40% too narrow, by our tests, and can be under half the real one."]}, "run_times": {"this_property": ["r²SCAN+rVV10 single point with band energies, 6 runs (7 atoms, 108 k-points): from 13 s (bands at 64 k-points) to 20 s (bands at 320 k-points) on 16 vCPUs (Intel Xeon), summing to 97 s.", "BoltzTraP2, band interpolation and Boltzmann transport (7 atoms, 4 bands, 653 irreducible k-points): 24 s on 4 vCPUs (AMD EPYC).", "Together these used 27 vCPU-minutes."]}}